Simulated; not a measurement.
{"formula": "CaBi2FeO6", "space_group": "R3", "property": "band gap", "method": {"name": "HSE06, without phonons or spin–orbit coupling, but for the values that name the coupling", "program": "dft", "known_error": "In our tests on 44 magnetic insulators of 3d metals, HSE06 missed the measured gap, mostly an edge of absorption, by 0.7 eV on average, and was usually too wide."}, "notes": ["Whether the gap is direct is judged in the zone of the magnetic cell, which is twice as large as the crystal's primitive cell and folds its bands.", "HSE06 can hold up moments and open a false gap in a compound that is really a metal, as many with one d electron or a mixed valence are.", "That is with the moments along c, and is only an estimate, since a magnet's band edges may be other states in the two methods.", "The remaining notes are on the crystal's structure and ground state.", "r²SCAN+U can choose the wrong magnetic order, or give one to a crystal that really has none."], "caution": "The crystal's structure or ground state is in some doubt; see the notes after the results.", "values": {"band_gap_eV": 1.08, "gap_type": "indirect", "least_direct_gap_eV": 1.13, "band_gap_with_spin_orbit_eV": 1.06, "sizes_of_the_largest_moments_within_atomic_spheres_μB": {"Fe": 3.99, "O": 0.23, "Bi": 0.12}}, "structure": {"cell": {"a": 5.705, "c": 14.841}, "sites": [["Ca", "3a", 0, 0, 0], ["Bi", "3a", 0, 0, 0.2153], ["Bi", "3a", 0, 0, 0.7224], ["Fe", "3a", 0, 0, 0.5083], ["O", "9b", 0.0001, 0.7266, 0.6071], ["O", "9b", 0.0075, 0.4047, 0.7811]], "relaxed_in": "r²SCAN+U (U = 2.5 eV on Fe)", "starting_structure": "a calculated one from the Alexandria database"}, "ground_state": {"method": "r²SCAN+U", "program": "dft", "energy_above_hull_meV_per_atom": 86, "band_gap_eV": 0.41, "band_gap_with_spin_orbit_eV": 0.38, "magnetic_order": "antiferromagnetic", "kind_of_order_is_decided_in_this_method": false}, "notes_on_the_results": {"notes": ["The gap with spin–orbit coupling is HSE06's, less the 0.02 eV that the coupling takes from the gap in r²SCAN+U on this structure.", "The coupling changes the ground state's gap, and its direct gaps on average, by so little that the bands are taken not to be inverted by it.", "The remaining notes are on the crystal's structure and ground state.", "The magnetic order is undecided, since the states that were compared may fill their orbitals differently.", "In its magnetic order, a distortion strains the crystal by up to 0.4% and shifts atoms by up to 0.03 Å, which is averaged out in the structure that is given."]}, "run_times": {"this_property": ["HSE06 single point with band energies (20 atoms, 24 k-points, bands at 6 k-points, spin-polarised): 97 s on 16 vCPUs (AMD EPYC)."]}}